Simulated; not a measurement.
{"formula": "Na2Bi2US6", "space_group": "C2/m", "property": "altermagnetism and spin splitting", "method": {"name": "r²SCAN+rVV10", "program": "dft", "known_error": "Its classing of a given order agreed with a second analysis for all 137 antiferromagnets in our tests, so it is as sure as the calculated order and structure."}, "notes": ["These values belong to the calculated collinear order, which may well not be the real one, and another order would have others.", "In the calculated order, spins are opposed in all of the U–U pairs at 6.97 Å and in none at 7.00 Å. The real crystal's pattern can be another.", "The values leave out spin–orbit coupling.", "The remaining notes are on the crystal's structure and ground state.", "A partly filled 5f shell has several states in r²SCAN, and a calculation can end in one that is up to 0.1 eV per atom above the lowest, with another gap and another ranking of the magnetic orders.", "The moments on uranium are the spins alone, without the orbital moment, which opposes the spin and is usually as large or larger. The real moments on uranium, and their order, may be quite different, or they may vanish.", "r²SCAN puts the filled 5f levels of uranium too high and the empty ones too low, so the real gap may be much wider than r²SCAN's.", "The ground state's two gaps alone don't show whether spin–orbit coupling has inverted the bands.", "With spin–orbit coupling a gap in r²SCAN+rVV10 is usually too narrow, unless the bands are inverted, so it needn't be nearer the real one than the gap without.", "r²SCAN+rVV10 can choose the wrong magnetic order, or give one to a crystal that really has none."], "values": {"is_altermagnet": false, "largest_spin_moment_within_a_sphere_μB": 1.9}, "structure": {"cell": {"a": 7.041, "b": 12.04, "c": 7.002, "beta": 109.86}, "sites": [["Na", "4g", 0, 0.1714, 0], ["Bi", "4h", 0, 0.3314, 0.5], ["U", "2c", 0, 0, 0.5], ["S", "4i", 0.2347, 0, 0.2688], ["S", "8j", 0.2407, 0.1644, 0.733]], "relaxed_in": "r²SCAN+rVV10", "starting_structure": "a calculated one from the Alexandria database"}, "ground_state": {"method": "r²SCAN+rVV10", "program": "dft", "energy_above_hull_meV_per_atom": 24, "magnetic_order": "antiferromagnetic"}, "notes_on_the_results": {"notes": ["It isn't an altermagnet, since a translation takes one spin's atoms to the other's, which makes the two spins' bands the same at every k-point. None of the orders that were searched is one."]}}